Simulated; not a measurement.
{"material": "amorphous Zn₅₅Sn₃₀In₁₅ oxide", "nominal_atomic_percent": {"In": 6.32, "O": 57.89, "Sn": 12.63, "Zn": 23.16}, "how_its_cells_were_made": "The learned potential PET-MAD-S 1.6 cooled 6 melts of about 97 atoms (starting temperature 3300 to 3500 K) at 72 to 230 K/ps, with its pressure corrected to DFT's, to 45% of their starting temperature, and then to 300 K in a few ps. VASP, in r²SCAN+rVV10 without spin, then relaxed each glass's atoms and volume at 0 K. Springs kept the hot anions from pairing. So fast a quench leaves more disorder than a real glass has, and the composition may really crystallise or unmix.", "cell": "Number 3 of 6. One cell's values scatter about the glass's.", "atoms_in_the_cell": {"In": 6, "O": 58, "Sn": 13, "Zn": 23}, "structure": {"method": "A learned potential's quench, last relaxed in r²SCAN+rVV10 by our DFT code.", "cubic_cell_side_angstrom": 10.829, "positions_angstrom": {"In": [[3.28, 9.65, 0.89], [5.9, 1.95, 0.6], [6.8, 9.99, 1.77], [8.44, 7.73, 9.41], [9.42, 6.14, 6.25], [0.42, 8.05, 7.75]], "O": [[1.91, 5.93, 10.6], [10.58, 7.29, 9.6], [7.01, 10.56, 8.21], [8.95, 1.89, 8.25], [5.0, 8.8, 1.99], [1.5, 3.47, 0.84], [0.65, 6.9, 6.03], [4.15, 8.18, 5.52], [9.1, 7.85, 7.42], [10.27, 1.02, 10.76], [7.03, 8.61, 5.3], [4.06, 2.6, 10.8], [2.54, 7.72, 7.72], [5.57, 6.5, 3.63], [0.75, 10.09, 8.2], [2.19, 7.61, 3.15], [8.3, 0.75, 2.95], [4.93, 0.14, 10.46], [8.07, 8.73, 2.74], [9.26, 3.62, 1.47], [1.97, 2.4, 8.77], [5.73, 0.94, 2.57], [1.68, 9.93, 5.5], [3.92, 5.11, 9.29], [7.94, 5.74, 2.39], [1.29, 8.87, 0.56], [9.49, 6.5, 4.21], [2.24, 0.29, 10.48], [7.51, 0.63, 0.43], [4.12, 8.29, 10.25], [10.71, 6.1, 1.73], [3.2, 5.3, 4.57], [2.89, 10.57, 2.69], [9.54, 0.06, 5.58], [9.36, 9.63, 9.8], [3.65, 5.22, 1.88], [0.77, 2.15, 5.97], [9.74, 4.34, 7.13], [6.22, 3.52, 2.14], [3.27, 2.85, 3.57], [2.14, 4.47, 6.87], [0.71, 4.31, 3.68], [5.77, 3.41, 4.77], [6.89, 8.66, 10.63], [7.35, 3.14, 10.3], [4.84, 5.63, 6.83], [4.71, 2.31, 7.98], [7.32, 6.05, 5.62], [6.7, 0.87, 5.46], [8.65, 5.63, 10.21], [6.15, 7.69, 8.23], [8.7, 3.27, 4.25], [10.81, 9.2, 3.34], [7.05, 4.62, 7.99], [4.23, 10.44, 7.91], [10.56, 3.91, 9.57], [0.22, 1.43, 3.09], [5.96, 5.73, 0.1]], "Sn": [[5.79, 7.32, 6.27], [7.54, 7.14, 3.81], [9.67, 4.8, 3.08], [5.54, 9.41, 9.22], [0.47, 10.16, 10.18], [8.43, 0.53, 9.53], [10.77, 5.6, 10.64], [7.04, 2.07, 3.85], [3.16, 4.38, 0.16], [7.47, 4.63, 0.83], [3.53, 1.23, 9.25], [8.65, 3.81, 8.77], [4.72, 4.56, 3.46]], "Zn": [[2.99, 6.95, 9.38], [5.76, 5.67, 8.96], [1.24, 10.67, 3.62], [9.57, 1.66, 1.73], [3.11, 9.37, 6.69], [2.04, 3.59, 5.13], [1.97, 5.71, 3.03], [7.83, 10.19, 6.21], [9.19, 10.04, 3.81], [4.07, 7.93, 3.57], [0.65, 3.42, 7.53], [1.5, 2.76, 2.6], [0.76, 2.37, 10.28], [3.74, 3.94, 7.71], [5.69, 1.04, 7.01], [0.49, 0.29, 6.54], [2.75, 6.27, 6.27], [1.02, 8.19, 4.68], [10.04, 1.96, 4.83], [5.47, 7.4, 0.75], [0.49, 7.93, 2.01], [3.94, 1.16, 3.17], [6.38, 4.39, 6.25]]}}, "density": {"method": "The volume that VASP's r²SCAN+rVV10 gave after the learned potential's quench.", "known_error": "It was 4% from the measured density (root mean square) in 45 oxide glasses and dense films.", "g_per_cm3": 6.1}, "thermal_conductivity": {"method": "Calculated by the harmonic theory of Allen and Feldman, in r²SCAN+rVV10 without spin, by our plane-wave PAW DFT code. That relaxed the cell's atoms again at its volume, to 0.003 eV/Å, and found its force constants by perturbation theory, at 500 eV and Γ. They were interpolated to 4×4×4 wavevectors, with the long-ranged forces of the Born charges. A mode's diffusivity sums its couplings to the others by the heat flux, and we gave that sum's delta function a Gaussian's standard deviation of 0.98 meV, which is four spacings of the lower half of the modes. The modes have Bose–Einstein statistics, and the structure is frozen at every temperature. Anharmonicity, the long free paths of sound waves, any electrons' heat and a film's interfaces are left out.", "known_error": "It usually reads low, and it failed its check on films. For about 55 bulk oxide glasses at room temperature, it gave a median 0.8 of the measured value, and 0.65 to 1.1 for eight in ten. About a quarter of those were measured as diffusivities, which we multiplied by our own heat capacities. For 19 oxide and nitride films the median was 0.8 too, but that range was 0.5 to 1.6, and it predicted the changes between one laboratory's films no better than assuming none. In–Zn and In–Ga–Zn oxides read 0.45 to 0.75, and no oxide of Hf or Zr could be checked. Other temperatures are nearly unchecked, and the cold values can be much lower still, as Si₃N₄'s was at 100 K.", "at_300_k_w_per_m_k": 0.751, "along_x_y_and_z_at_300_k_w_per_m_k": [0.775, 0.738, 0.739], "by_temperature_w_per_m_k": {"100 K": 0.438, "150 K": 0.565, "200 K": 0.651, "250 K": 0.71, "300 K": 0.751, "400 K": 0.8, "500 K": 0.826, "600 K": 0.842}}, "dielectric_response": {"method": "Perturbation theory in r²SCAN+rVV10 by our DFT code, on a shifted 2×2×2 mesh, with the ions' part from the harmonic modes at Γ. One soft mode can dominate that part in a cell.", "known_error": "These weren't themselves checked against measurements. In 356 oxide cells both constants were a median 2% above those of a method in VASP, whose static constant erred by about 25% against measured oxides. That one was 1.6 to 1.8 times too high for five of nine films with much La or Zr, and only 0.4 to 0.6 of the four highest measured constants, those of Nb₂O₅, SrTa₂O₆, LaLuO₃ and a bismuth borate.", "electronic_dielectric_constant": 4.28, "static_dielectric_constant": 14.9, "mean_born_charges_e": {"In": 3.24, "O": -2.07, "Sn": 3.94, "Zn": 2.14}}, "notes_on_the_results": {"remarks": ["2 of the 6 melts showed Bragg peaks at first, and ended amorphous only when cooled again, faster."]}, "run_times": ["r²SCAN+rVV10 relaxation, perturbation theory with a field and Allen–Feldman sums in our DFT code (100 atoms): 657 s on 16 vCPUs (AMD EPYC)."]}